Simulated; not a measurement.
{"formula": "LaAg3F6", "space_group": "P2_1/c", "property": "orbital make-up of the electronic states", "method": {"name": "r²SCAN, with Löwdin's projections of the states", "program": "our DFT code", "known_error": "In our tests on 61 crystals, our DFT code and VASP agreed within 0.05 eV on a centre and 1 point on a share nine times in ten, but another choice of orbitals often changes a share by 10 to 60% of itself, and typically moves a centre by 0.1 eV, or by 0.3 for an early metal's d and 0.7 for a metal's p."}, "notes": ["Our DFT code projects the states on free atoms' orbitals, made orthogonal by Löwdin's method, and our own script averages over energy, so counts and shares are approximate.", "A shell's centre is the mean energy of the middle 80% of its filled states, over all its element's atoms, and its marks are the means around their 10% and 90% points. Its count includes its share of the bonds, so a formally empty shell has one too.", "What a shell has below the lowest energy that is counted, as in the 2s bands of N, O and F, is left out, so its count can be short.", "Energies are from the valence-band top, and states are counted down to −12 eV. A shell may have gaps between its marks, so its centre is a mean and needn't be a level. Weight in a distant band can pull a mark far out, and the centre too.", "The shares of the highest filled and the lowest empty state are means over any states that are degenerate with them. Those within 0.3 eV can differ, since a flatter band nearby can outweigh that state.", "The d shell of La is wide enough to take in part of the neighbours' states, so its weight in the filled states can be too high.", "The f shell of La is empty in the free atom, so its count is mixed in from other states, and its weight in the filled states depends much on the projection.", "The remaining notes are on the crystal's structure and ground state.", "r²SCAN puts Cu's and Ag's filled d levels too high, so such a compound's gap is typically 1 to 2 eV too narrow, and can close."], "caution": "Some of these results are doubtful; see the notes after them.", "structure": {"cell": {"a": 7.295, "b": 5.592, "c": 7.894, "beta": 112.22}, "sites": [["Ag", "2a", 0, 0, 0], ["Ag", "4e", 0.1524, 0.0109, 0.675], ["La", "2d", 0.5, 0, 0.5], ["F", "4e", 0.162, 0.1633, 0.3705], ["F", "4e", 0.239, 0.707, 0.4529], ["F", "4e", 0.4461, 0.2356, 0.2191]], "relaxed_in": "r²SCAN", "starting_structure": "a calculated one from the Alexandria database"}, "values": {"filled_shells": {"Ag 4d": {"electrons_per_atom": 9.9, "centre_eV": -1.26, "lower_mark_eV": -3.4, "upper_mark_eV": -0.3}, "La 5d": {"electrons_per_atom": 0.9, "centre_eV": -3.95, "lower_mark_eV": -4.8, "upper_mark_eV": -2.0}, "La 4f": {"electrons_per_atom": 0.2, "centre_eV": -3.06, "lower_mark_eV": -4.3, "upper_mark_eV": -1.0}, "F 2p": {"electrons_per_atom": 5.6, "centre_eV": -3.29, "lower_mark_eV": -4.5, "upper_mark_eV": -1.3}}, "shares_within_0.3_eV_of_the_valence_band_top_percent": {"Ag 4d": 72, "F 2p": 26, "the rest": 2}, "shares_within_0.3_eV_of_the_conduction_band_bottom_percent": {"F 2p": 12, "Ag 4d": 8, "La 5d": 1, "the rest": 78}, "shares_of_the_highest_filled_state_percent": {"Ag 4d": 70, "F 2p": 29, "the rest": 1}, "shares_of_the_lowest_empty_state_percent": {"F 2p": 10, "Ag 4d": 9, "La 5d": 1, "the rest": 79}}, "ground_state": {"method": "r²SCAN", "program": "our DFT code", "energy_above_hull_meV_per_atom": 98, "magnetic_order": "none"}, "notes_on_the_results": {"notes": ["The rest of the states lies in shells that aren't named, such as most elements' outer s, or in no orbital, as between the atoms. At the conduction-band bottom it is so large that the named shells are a poor description. Most metals' empty p shells aren't projected on, so their neighbours' counts and shares take in part of that weight.", "The remaining notes are on the crystal's structure and ground state.", "The crystal's relaxation moved far from the starting structure."]}, "run_times": {"this_property": ["Our DFT code, r²SCAN single point with density of states (20 atoms, 80 k-points, 640-point k-mesh for the density of states): 44 s on 16 vCPUs (AMD EPYC)."]}}